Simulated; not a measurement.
{"formula": "Sc4RhZn3", "space_group": "Pmmm", "property": "relaxed structure and formation energy", "method": {"name": "r²SCAN", "program": "dft", "known_error": "On alloys and other crystals with few anions or none in our tests, it missed measured formation enthalpies by 0.05 eV per atom and volumes by 1.5% on average. Its competing phases and elements may have used any of our builds. Put on one zero, their energies agreed within 0.13 meV per atom in nine of ten, but about one magnetic run in fifty ended in another state."}, "notes": ["A learned potential took the relaxation's first steps, and DFT finished it. No distortion of lower symmetry was looked for, except any that an order of spins or orbitals brings, so the crystal may be unstable against one.", "The hull is built from a list of measured and predicted phases of these elements, in the same method. Most of those were relaxed by a learned potential and then loosely by DFT, which in a few left the potential's cell as it was.", "In our tests the cohesive energies of 22 transition metals missed by 0.4 eV per atom on average, and a compound carries its elements' errors in proportion.", "The states at the Fermi level are averaged over about 0.1 eV.", "A label such as Sc1 counts that element's sites, in the structure's order.", "The formation energy is relative to hcp Sc (ferromagnetic in r²SCAN, unlike the real metal; the moments lower that metal by about 40 meV per Sc atom), fcc Rh and hcp Zn.", "Our list of phases has no other structure of this formula, so none was compared."], "values": {"formation_energy_eV_per_atom": -0.565, "energy_above_hull_meV_per_atom": 10, "cohesive_energy_eV_per_atom": 3.81, "band_gap_eV": 0.0, "states_at_fermi_level_per_eV_per_atom": 0.68, "unenhanced_sommerfeld_coefficient_mJ_per_K2_per_mol_of_atoms": 1.6, "density_g_per_cm3": 5.53, "volume_Å3_per_atom": 17.96, "magnetic_order": "none", "dimensions_of_bonding": 3, "is_polar": false, "nearest_neighbours_Å": {"Sc–Rh": 2.77, "Sc–Zn": 2.84}, "neighbours": {"Sc1": "4 Rh at 2.86 Å, 4 Zn at 2.87 Å and 6 Sc (4 at 3.22 and 2 at 3.31 Å)", "Sc2": "8 Zn (4 at 2.84 and 4 at 2.86 Å) and 6 Sc (2 at 3.31 and 4 at 3.37 Å)", "Sc3": "2 Rh at 2.77 Å, 6 Zn (4 at 2.86 and 2 at 2.94 Å) and 6 Sc (2 at 3.22, 2 at 3.31 and 2 at 3.37 Å)", "Rh": "8 Sc (4 at 2.77 and 4 at 2.86 Å), 4 Zn at 3.31 Å and 2 Rh at 3.31 Å", "Zn1": "8 Sc (4 at 2.86 and 4 at 2.94 Å) and 6 Zn (4 at 3.28 and 2 at 3.31 Å)", "Zn2": "8 Sc (2 at 2.84, 4 at 2.86 and 2 at 2.87 Å), 4 Zn (2 at 3.28 and 2 at 3.31 Å) and 2 Rh at 3.31 Å"}, "lowest_mixture_of_other_formulas": [{"formula": "Sc6RhZn5", "space_group": "Cmmm", "share_of_atoms": 0.9, "formation_energy_eV_per_atom": -0.519, "structure_is_from": "Alexandria"}, {"formula": "ScRh", "space_group": "Pm-3m", "share_of_atoms": 0.1, "formation_energy_eV_per_atom": -1.075, "structure_is_from": "the Materials Project"}], "energy_above_that_mixture_meV_per_atom": 10}, "structure": {"cell": {"a": 3.308, "b": 4.672, "c": 9.298}, "sites": [["Sc", "1a", 0, 0, 0], ["Sc", "1c", 0, 0, 0.5], ["Sc", "2r", 0, 0.5, 0.2389], ["Rh", "1f", 0.5, 0.5, 0], ["Zn", "1h", 0.5, 0.5, 0.5], ["Zn", "2s", 0.5, 0, 0.2518]], "relaxed_in": "r²SCAN", "before_relaxation": {"source": "a calculated one from the Alexandria database", "space_group": "Pmmm", "cell": {"a": 3.364, "b": 4.673, "c": 9.298}, "sites": [["Sc", "1a", 0, 0, 0], ["Sc", "1c", 0, 0, 0.5], ["Sc", "2r", 0, 0.5, 0.238], ["Rh", "1f", 0.5, 0.5, 0], ["Zn", "1h", 0.5, 0.5, 0.5], ["Zn", "2s", 0.5, 0, 0.2523]]}}, "notes_on_the_results": {"notes": ["The relaxed crystal is itself among the listed phases, one from Alexandria.", "No lower state came from starting with parallel or opposed spins."]}, "run_times": {"relaxation_and_ground_state": ["The learned potential PET-MAD, first guess at the structure, which DFT may not use (8 atoms): 10 s on 4 vCPUs (AMD EPYC).", "r²SCAN single point, 8 runs (8 atoms): from 9 s (224 k-points, light settings) to 22 s (616 k-points) on 4 vCPUs (AMD EPYC), summing to 1.9 min.", "r²SCAN single point, 5 runs (16 atoms, spin-polarised, light settings): from 10 s (108 k-points) to 12 s (112 k-points) on 16 vCPUs (AMD EPYC), summing to 56 s.", "r²SCAN relaxation (8 atoms, 252 k-points, 4 steps): 8 s on 16 vCPUs (AMD EPYC).", "r²SCAN single point with band energies (8 atoms, 288 k-points, bands at 269 k-points): 9 s on 16 vCPUs (AMD EPYC).", "Together these used 28 vCPU-minutes."]}}